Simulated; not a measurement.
{"formula": "C12H16CoN2O8", "space_group": "Imm2", "property": "effective masses", "method": {"name": "r²SCAN+rVV10 without spin–orbit coupling or phonons, as the bare bands' conductivity masses, averaged over each edge's carriers at 300 K", "program": "The DFT code and BoltzTraP2 26.3.1", "known_error": "We have no test on magnets or on bands as narrow as its electrons' and holes', whose masses depend strongly on the functional, and whose real carriers often hop as small polarons."}, "notes": ["A carrier's mass is the harmonic mean over directions.", "The distance to the next band is the least at one k-point, among the states within 0.1 eV of the edge.", "The masses are averaged over magnetic domains.", "The moments are held in their order, which a real crystal may have lost at 300 K. Another order, even of nearly the same energy, can halve or double a heavy mass.", "Values are capped at 50 mₑ. A heavier mass is only rough, and the interpolation's noise can make it far too light.", "The remaining notes are on the crystal's structure and ground state.", "Without a U, the gap in r²SCAN+rVV10 of a compound with moments on an open d shell can be several times too narrow.", "r²SCAN+rVV10 can choose the wrong magnetic order, or give one to a crystal that really has none."], "caution": "Some of these results are doubtful; see the notes after them.", "structure": {"cell": {"a": 9.365, "b": 10.174, "c": 7.109}, "sites": [["N", "2a", 0, 0, -0.012], ["N", "2a", 0, 0, 0.381], ["H", "4c", 0.2205, 0, 0.0072], ["H", "4c", 0.2215, 0, 0.3593], ["H", "4d", 0, 0.2572, 0.3971], ["H", "4d", 0, 0.3777, 0.695], ["H", "8e", 0.1454, 0.2106, 0.7952], ["H", "8e", 0.2378, 0.1594, 0.6172], ["Co", "2a", 0, 0, 0.6846], ["C", "4c", 0.1217, 0, 0.0866], ["C", "4c", 0.1219, 0, 0.2818], ["C", "4d", 0, 0.3509, 0.0479], ["C", "4d", 0, 0.3637, 0.3955], ["C", "4d", 0, 0.4313, 0.2251], ["C", "4d", 0, 0.4318, 0.5644], ["O", "8e", 0.1192, 0.3181, 0.9801], ["O", "8e", 0.1518, 0.1443, 0.6949]], "relaxed_in": "r²SCAN+rVV10", "starting_structure": "a measured one from the Crystallography Open Database"}, "values": {"electron_mass_mₑ": 10, "electron_masses_by_direction_mₑ": {"along c": 3.5, "along a": "over 50", "along b": "over 50"}, "electron_density_of_states_mass_mₑ": 13, "effective_density_of_conduction_states_at_300_K_per_cm3": 1.2e+21, "distance_to_the_next_conduction_band_of_its_spin_eV": 0.0, "hole_mass_mₑ": "over 50", "hole_masses_by_direction_mₑ": {"along c": "over 50", "along b": "over 50", "along a": "over 50"}, "hole_density_of_states_mass_mₑ": 25, "effective_density_of_valence_states_at_300_K_per_cm3": 3.1e+21, "distance_to_the_next_valence_band_of_its_spin_eV": 0.03}, "ground_state": {"method": "r²SCAN+rVV10", "program": "dft", "energy_above_hull_meV_per_atom": 151, "magnetic_order": "antiferromagnetic"}, "notes_on_the_results": {"notes": ["Electrons: 3.55 mₑ along c, 240 along a and 270 along b, with a harmonic mean of 10.4. Their density-of-states mass, with all bands and valleys, is 12.9 mₑ. At the edge's own wavevector, the next band of its spin lies 0.07 eV higher. Among the states within 0.1 eV of the edge, that vertical distance falls to zero.", "Holes: 510 mₑ along c, 1300 along b and 1400 along a, with a harmonic mean of 870. Their density-of-states mass, with all bands and valleys, is 24.9 mₑ. At the edge's own wavevector, the next band of its spin lies 0.03 eV lower. Among the states within 0.1 eV of the edge, that vertical distance is no smaller.", "The gap of these bands, 1.69 eV, is well under HSE06's, 3.49, but HSE06 can overstate the gaps of such compounds, so either may be the nearer.", "The magnetic cell is twice as large as the crystal's primitive cell. That folds the bands, so the next band can be the same one, brought from another wavevector.", "The remaining notes are on the crystal's structure and ground state.", "In its magnetic order, a distortion strains the crystal by up to 0.4% and shifts atoms by up to 0.01 Å, which is averaged out in the structure that is given."]}, "run_times": {"this_property": ["r²SCAN+rVV10 single point with band energies, 5 runs (78 atoms, 72 k-points, spin-polarised): from 79 s (bands at 1 k-point) to 9.8 min (bands at 320 k-points) on 16 vCPUs (AMD EPYC), summing to 27 min.", "BoltzTraP2, band interpolation and Boltzmann transport (78 atoms, 10 bands, 160 irreducible k-points): 3 s on 4 vCPUs (Intel Xeon).", "Together these used 7.2 vCPU-hours."]}}